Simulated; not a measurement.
{"formula": "Na3Tb2SbTe6", "space_group": "C2/m", "property": "band gap", "method": {"name": "HSE06, without phonons or spin–orbit coupling, but for the values that name the coupling", "program": "our DFT code", "known_error": "In our tests on six semiconductors with 4f electrons in the core, HSE06's gap was narrower than the measured one, mostly an edge of absorption, by 0.35 eV on average and by up to 0.6."}, "notes": ["HSE06's band edges were sought on its k-mesh, at points where the ground state's bands lie at or near their edges, and where its own levels pointed to a narrower gap. So a place that symmetry doesn't fix is usually taken from those bands, and is only rough.", "Real 4f levels can lie within the gap, and absorb light below it.", "Coordinates of k are in the reciprocal axes of the conventional cell.", "The remaining notes are on the crystal's structure and ground state.", "Tb is calculated as trivalent, with its 4f electrons held in the core, so their moment and levels are left out. Its PAW file is pslibrary's, regenerated with an added f projector that was set by agreement with VASP.", "The ground state's values with spin–orbit coupling are our DFT code's without it, plus the changes that VASP finds in r²SCAN, since our DFT code can't add it with our PAW files that hold 4f electrons in the core."], "caution": "The crystal's structure or ground state is in some doubt; see the notes after the results.", "values": {"band_gap_eV": 2.26, "gap_type": "indirect", "valence_top_at": "near k = (0.2, 0.23, 0.14)", "conduction_bottom_at": "zone-boundary point k = (0, 1, 0)", "least_direct_gap_eV": 2.39, "least_direct_gap_at": "near k = (0.25, 0, 0.33)", "band_gap_with_spin_orbit_eV": 2.16, "least_direct_gap_with_spin_orbit_eV": 2.22}, "structure": {"cell": {"a": 7.641, "b": 13.233, "c": 7.834, "beta": 108.94}, "sites": [["Na", "2a", 0, 0, 0], ["Na", "4g", 0, 0.336, 0], ["Tb", "4h", 0, 0.167, 0.5], ["Sb", "2d", 0, 0.5, 0.5], ["Te", "4i", 0.2467, 0, 0.7334], ["Te", "8j", 0.2437, 0.3347, 0.7352]], "relaxed_in": "r²SCAN+rVV10", "starting_structure": "a calculated one from the Alexandria database"}, "ground_state": {"method": "r²SCAN+rVV10", "program": "our DFT code", "energy_above_hull_meV_per_atom": 5, "band_gap_eV": 1.96, "band_gap_with_spin_orbit_eV": 1.86, "magnetic_order_without_4f_moments": "none"}, "notes_on_the_results": {"notes": ["The gap with spin–orbit coupling is HSE06's, less the 0.10 eV that the coupling takes from the gap in VASP's r²SCAN on this structure. That is only an estimate, and may be too wide, since VASP's band edges weren't searched for. The least direct gap with it is estimated in the same way. The coupling can't be added in our DFT code, since our PAW files with 4f electrons in the core are only scalar-relativistic.", "The remaining notes are on the crystal's structure and ground state.", "The ground state's band edges weren't searched for again with spin–orbit coupling, so its gap with that may be too wide."]}, "run_times": {"this_property": ["Our DFT code, HSE06 single point with band energies (12 atoms, 3×3×3 k-mesh, bands at 10 k-points): 6.3 min on 16 vCPUs (Intel Xeon)."]}}